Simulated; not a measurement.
{"formula": "Zr3Mn", "space_group": "P4/mmm", "property": "magnetic ground state among collinear orders", "method": {"name": "r²SCAN", "program": "dft", "known_error": "On metals of V to Ni other than oxides and halides in our tests, it told rightly whether a magnet has a net moment or is an antiferromagnet in 82 of 96, made strong magnets' net moments 14% too large on average, and gave moments to 13 of 22 that have no magnetic order. Its competing phases and elements may have used any of our builds. Put on one zero, their energies agreed within 0.13 meV per atom in nine of ten, but about one magnetic run in fifty ended in another state."}, "notes": ["The moments are spins alone, and a site's is that within a sphere whose radius is about 0.4 of its atom's shortest bond.", "A label such as Zr2 counts that element's sites, in the structure's order.", "Plain r²SCAN's moments in the antiferromagnetic metals that we tested were about right where the measured ones are large, but 1 to 2 μB too high where those are about 2 μB or less. Plain r²SCAN also gives moments, small or large, to many metals that have no magnetic order."], "caution": "Some of these results are doubtful; see the notes after them.", "values": {"magnetic_order": "antiferromagnetic", "kind_of_order_is_decided_in_this_method": true, "net_moment_μB_per_formula_unit": 0.0, "site_moments_μB": {"Zr2": [0.27, -0.27], "Mn": [3.78, -3.78]}, "list_of_orders": [{"order": "the ground state's order (spins opposed in none of the Mn–Mn pairs at 3.16 Å, none at 4.47 Å and all at 8.52 Å)", "energy_meV_per_magnetic_atom": -35}, {"order": "parallel spins", "energy_meV_per_magnetic_atom": 0}, {"order": "spins opposed in half of the Mn–Mn pairs at 3.16 Å, all at 4.47 Å and all at 8.52 Å", "energy_meV_per_magnetic_atom": 146}, {"order": "spins opposed in half of the Mn–Mn pairs at 3.16 Å, all at 4.47 Å and none at 8.52 Å", "energy_meV_per_magnetic_atom": 153}, {"order": "spins opposed in all of the Mn–Mn pairs at 3.16 Å, none at 4.47 Å and all at 8.52 Å", "energy_meV_per_magnetic_atom": 206}]}, "structure": {"cell": {"a": 3.166, "c": 8.481}, "sites": [["Zr", "1a", 0, 0, 0], ["Zr", "2h", 0.5, 0.5, 0.2712], ["Mn", "1b", 0, 0, 0.5]], "relaxed_in": "r²SCAN", "starting_structure": "a calculated one from the Alexandria database"}, "ground_state": {"method": "r²SCAN", "program": "dft", "energy_above_hull_meV_per_atom": 77}, "notes_on_the_results": {"notes": ["By their coarse meshes of k-points, the list's energies can be several meV off.", "Spins are parallel out to 7.08 Å, and opposed in all of the Mn–Mn pairs at 8.48 Å and in none at 8.95 Å. The spins form alternating (001) layers, 8.5 Å apart.", "This is the lowest state found from 11 collinear starts. The list's distances and energies, per Mn, are from rougher runs with fewer k-points, on the structure relaxed from parallel spins. With the two compared states relaxed and with the full k-points, this state lies 30 meV per Mn below parallel spins. The list leaves out further states, from +194 up."]}}